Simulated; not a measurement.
{"formula": "CaCr2O2(PO4)2", "space_group": "Fddd", "property": "magnetic ground state among collinear orders", "method": {"name": "r²SCAN+U (U = 1 eV on Cr)", "program": "dft", "known_error": "On oxides and halides with a U in our tests, it told rightly whether a magnet has a net moment or is an antiferromagnet in 158 of 184, missed measured ordered moments by 0.3 μB on average, and gave an order to 10 of 11 that really have none. Its competing phases and elements may have used any of our builds. Put on one zero, their energies agreed within 0.13 meV per atom in nine of ten, but about one magnetic run in fifty ended in another state."}, "notes": ["The moments are spins alone, and a site's is that within a sphere whose radius is about 0.4 of its atom's shortest bond.", "A label such as O1 counts that element's sites, in the structure's order.", "The polarisation is averaged over about 0.1 eV."], "caution": "Some of these results are doubtful; see the notes after them.", "values": {"magnetic_order": "ferromagnetic", "kind_of_order_is_decided_in_this_method": true, "net_moment_μB_per_formula_unit": 4.0, "magnetisation_T": 0.29, "site_moments_μB": {"Cr": 1.87, "O1": -0.34}, "spin_polarisation_at_fermi_level_percent": 100, "whole_band_gap_of_the_insulating_spin_eV": 3.82, "list_of_orders": [{"order": "parallel spins", "energy_meV_per_magnetic_atom": 0}, {"order": "spins opposed in none of the Cr–Cr pairs at 3.36 Å and half at 4.33 Å", "energy_meV_per_magnetic_atom": 17.9}, {"order": "spins opposed in none of the Cr–Cr pairs at 3.36 Å and all at 4.33 Å", "energy_meV_per_magnetic_atom": 29}, {"order": "spins opposed in 1/4 of the Cr–Cr pairs at 3.36 Å and 1/4 at 4.33 Å", "energy_meV_per_magnetic_atom": 54}, {"order": "spins opposed in all of the Cr–Cr pairs at 3.36 Å and none at 4.33 Å", "energy_meV_per_magnetic_atom": 377}]}, "structure": {"origin_choice": 2, "cell": {"a": 7.169, "b": 11.379, "c": 15.765}, "sites": [["Ca", "8a", 0.125, 0.125, 0.125], ["Cr", "16d", 0.5, 0.5, 0.5], ["P", "16g", 0.125, 0.125, 0.3329], ["O", "16g", 0.125, 0.125, 0.5391], ["O", "32h", 0.046, 0.3663, 0.5246], ["O", "32h", 0.1129, 0.0156, 0.8599]], "relaxed_in": "r²SCAN+U (U = 1 eV on Cr)", "starting_structure": "a calculated one from the Materials Project"}, "ground_state": {"method": "r²SCAN+U", "program": "dft", "energy_above_hull_meV_per_atom": 20}, "notes_on_the_results": {"notes": ["By their coarse meshes of k-points, the list's energies can be several meV off.", "This is the lowest state found from 17 collinear starts. The list's distances and energies, per Cr, are from rougher runs with fewer k-points, on the structure relaxed from parallel spins. With the two compared states relaxed and with the full k-points, the best other state lies 12.4 meV per Cr higher. The list leaves out further states, from +112 up.", "The electrons with a U may settle in several states, and this is the lowest that a search found in this cell.", "The ground state's Fermi level lies about 1.1 eV below a gap of about 0.6 eV, with 4 holes between them for every 30 atoms. It is a half-metal, with its gap in the minority spin.", "The crystal comes out as a metal with its U, which suits insulators: a U favours moments, and an order of charges or orbitals that would open a gap can be missed."]}}